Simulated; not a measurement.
{"formula": "Rb2ZnGe2O6", "space_group": "C222_1", "property": "orbital make-up of the electronic states", "method": {"name": "r²SCAN, with Löwdin's projections of the states", "program": "our DFT code", "known_error": "In our tests on 61 crystals, our DFT code and VASP agreed within 0.05 eV on a centre and 1 point on a share nine times in ten, but another choice of orbitals often changes a share by 10 to 60% of itself, and typically moves a centre by 0.1 eV, or by 0.3 for an early metal's d and 0.7 for a metal's p."}, "notes": ["Our DFT code projects the states on free atoms' orbitals, made orthogonal by Löwdin's method, and our own script averages over energy, so counts and shares are approximate.", "A shell's centre is the mean energy of the middle 80% of its filled states, over all its element's atoms, and its marks are the means around their 10% and 90% points. Its count includes its share of the bonds, so a formally empty shell has one too.", "What a shell has below the lowest energy that is counted, as in the 2s bands of N, O and F, is left out, so its count can be short.", "In our tests against measurement (in arXiv:1505.05245 and arXiv:2007.11150), r²SCAN put the d states of Zn and Cd 1.6 to 3.2 eV too high.", "Energies are from the valence-band top, and states are counted down to −12 eV, or −17 for Rb 4p, Zn 3d and Ge 4s. A shell may have gaps between its marks, so its centre is a mean and needn't be a level. Weight in a distant band can pull a mark far out, and the centre too.", "The shares of the highest filled and the lowest empty state are means over any states that are degenerate with them. Those within 0.3 eV can differ, since a flatter band nearby can outweigh that state.", "These states are calculated without spin–orbit coupling, which would split Rb 4p.", "The remaining notes are on the crystal's structure and ground state.", "The gap in r²SCAN is typically 20 to 30% too narrow, by our tests."], "caution": "Some of these results are doubtful; see the notes after them.", "structure": {"cell": {"a": 6.609, "b": 9.86, "c": 10.962}, "sites": [["Rb", "8c", 0.1152, 0.1738, 0.0752], ["Zn", "4b", 0, 0.8085, 0.25], ["Ge", "8c", 0.1555, 0.4828, 0.8607], ["O", "4a", 0.5129, 0, 0], ["O", "4b", 0, 0.4375, 0.25], ["O", "8c", 0.1269, 0.0798, 0.625], ["O", "8c", 0.1964, 0.313, 0.83]], "relaxed_in": "r²SCAN", "starting_structure": "a guess, made by putting other elements into another crystal's structure, and relaxing or resizing it with learned potentials"}, "values": {"filled_shells": {"Rb 4p": {"electrons_per_atom": 6.0, "centre_eV": -8.87, "lower_mark_eV": -9.1, "upper_mark_eV": -8.7}, "Zn 3d": {"electrons_per_atom": 9.9, "centre_eV": -3.72, "lower_mark_eV": -4.7, "upper_mark_eV": -1.3}, "Ge 4s": {"electrons_per_atom": 0.5, "centre_eV": -6.97, "lower_mark_eV": -8.1, "upper_mark_eV": -4.4}, "Ge 4p": {"electrons_per_atom": 1.0, "centre_eV": -3.82, "lower_mark_eV": -6.1, "upper_mark_eV": -1.7}, "O 2p": {"electrons_per_atom": 5.1, "centre_eV": -2.06, "lower_mark_eV": -5.4, "upper_mark_eV": -0.3}}, "shares_within_0.3_eV_of_the_valence_band_top_percent": {"O 2p": 84, "Zn 3d": 13, "Ge 4p": 1, "the rest": 3}, "shares_within_0.3_eV_of_the_conduction_band_bottom_percent": {"Ge 4s": 12, "O 2p": 12, "the rest": 75}, "shares_of_the_highest_filled_state_percent": {"O 2p": 85, "Zn 3d": 12, "Ge 4p": 1, "the rest": 2}, "shares_of_the_lowest_empty_state_percent": {"Ge 4s": 11, "O 2p": 9, "the rest": 79}}, "ground_state": {"method": "r²SCAN", "program": "our DFT code", "energy_above_hull_meV_per_atom": 0, "magnetic_order": "none"}, "notes_on_the_results": {"notes": ["The highest energy at which Rb 4p holds most of the states is −8.67 eV, and the next band begins 0.50 eV above that.", "The rest of the states lies in shells that aren't named, such as most elements' outer s, or in no orbital, as between the atoms. At the conduction-band bottom it is so large that the named shells are a poor description. Most metals' empty p shells aren't projected on, so their neighbours' counts and shares take in part of that weight."]}, "run_times": {"this_property": ["Our DFT code, r²SCAN single point with density of states (22 atoms, 75 k-points, 500-point k-mesh for the density of states): 78 s on 16 vCPUs (Intel Xeon)."]}}